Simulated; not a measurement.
{"formula": "NbAl3", "space_group": "I4/mmm", "property": "relaxed structure and ground state", "method": {"name": "HSEsol", "program": "dft", "in_general": "The crystal is relaxed with density functional theory in a plane-wave PAW code, using HSEsol, a hybrid of PBEsol with a quarter of exact exchange at short range, with spin. DFT starts from a learned potential's guess (PET-MAD or PET-OMat) where that lies near the starting structure, and from the starting structure too where the guess goes far. A few collinear magnetic orders are tried wherever a moment survives, and the relaxation keeps the starting symmetry unless such an order lowers it. All this is at 0 K, for perfectly ordered crystals, without zero-point energy, spin–orbit coupling, a Hubbard U or long-range dispersion forces. Here r²SCAN relaxes each crystal first and searches its magnetic orders. HSEsol then relaxes it again on a coarser k-mesh, and its energy is corrected to the usual mesh by the change that r²SCAN shows between the two. In HSE06, where we tested it, that leaves an error of about 2 meV per atom in an insulator, and up to 20 in a metal. Where both functionals give a crystal no moments and a gap of over 0.15 eV, and r²SCAN shows that the coarser mesh displaces its structure, that is corrected in the same way.", "caveats": ["HSEsol keeps HSE06's screening length, which HSE06's authors chose partly by its agreement with 13 solids' measured band gaps."]}, "notes": ["HSEsol began from r²SCAN's result, and ran on a coarser k-mesh. Its energy is corrected to the usual mesh by the change that r²SCAN shows between the two, which in a metal leaves it uncertain by 5 to 20 meV per atom."], "values": {"volume_Å3_per_atom": 15.49, "density_g_per_cm3": 4.66, "formation_energy_eV_per_atom": -0.525, "band_gap_eV": 0.0, "magnetic_order": "none"}, "structure": {"cell": {"a": 3.809, "c": 8.541}, "sites": [["Nb", "2a", 0, 0, 0], ["Al", "2b", 0, 0, 0.5], ["Al", "4d", 0, 0.5, 0.25]], "relaxed_in": "HSEsol", "starting_structure": "a calculated one from the Materials Project", "before_relaxation": {"space_group": "I4/mmm", "cell": {"a": 3.834, "c": 8.585}, "sites": [["Nb", "2a", 0, 0, 0], ["Al", "2b", 0, 0, 0.5], ["Al", "4d", 0, 0.5, 0.25]]}}, "notes_on_the_results": {"notes": ["Relaxed NbAl₃: space group I4/mmm, 4 atoms in the primitive cell, 15.49 Å³ per atom, 4.66 g/cm³", "Neighbours: Nb has 12 Al (4 at 2.69 and 8 at 2.86 Å) [cuboctahedron]. Al1 has 4 Nb at 2.69 Å and 8 Al at 2.86 Å [cuboctahedron]. Al2 has 8 Al (4 at 2.69 and 4 at 2.86 Å) and 4 Nb at 2.86 Å [cuboctahedron]. The shortest Nb–Nb distance is 3.81 Å.", "Formation energy: −0.525 eV per atom, from bcc Nb (space group Im-3m) and fcc Al (space group Fm-3m).", "Magnetism: no moments. No lower state with moments came from a search in r²SCAN, or from a start with high spins in HSEsol.", "r²SCAN had relaxed the crystal to 15.76 Å³ per atom.", "Band gap (HSEsol): none, as the valence and conduction bands overlap, by at least 0.26 eV."]}, "run_times": {"this_calculation": ["r²SCAN single point, 5 runs (4 atoms): from 4 s (147 k-points, spin-polarised) to 7 s (3,888 k-points) on 4 vCPUs, summing to 28 s.", "r²SCAN relaxation (4 atoms, 600 k-points, 4 steps): 10 s on 4 vCPUs (AMD EPYC 7R43).", "r²SCAN relaxation (4 atoms, 3,456 k-points, 5 steps): 5 s on 16 vCPUs (AMD EPYC).", "HSEsol single point, 3 runs (4 atoms, 432 k-points): from 35 s to 75 s (spin-polarised) on 16 vCPUs (AMD EPYC), summing to 2.6 min.", "HSEsol relaxation (4 atoms, 432 k-points, 5 steps): 2.2 min on 16 vCPUs (AMD EPYC).", "Together these used 81 vCPU-minutes."]}}